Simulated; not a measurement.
{"formula": "Ti5CN4", "space_group": "R-3m", "property": "electron–phonon coupling and superconductivity", "method": {"name": "Harmonic phonons and their coupling to the electrons by linear response in r²SCAN, without spin–orbit coupling, and then the isotropic Eliashberg equations, with an assumed μ* of 0.13, the conventional value (arXiv:cond-mat/9604124), which we take at the phonons' root mean square energy", "program": "dft", "known_error": "In our tests on 39 superconductors it gave 0.3 to 5.5 times the measured transition temperature, and typically 1.3 times, on 20 its λ was typically 1.5 times the value inferred from experiment, and a few metals that hardly superconduct, or don't, got transitions of up to 12 K."}, "notes": ["The mesh of phonons stands for a supercell 12 Å wide. The electrons' smearing of 0.4 eV, with which the phonons were calculated, can hide a weak charge-density wave. For the sums over the Fermi surface, the phonons and their coupling were interpolated onto a much denser mesh.", "Our own script gets the gap at 0 K, which is Δ and not 2Δ, from the isotropic transition by Mitrović's fit, the coherence length from that gap, and the penetration depth from λ and the plasma energy, as means over directions for a crystal without defects."], "caution": "Some of these results are doubtful; see the notes after them.", "structure": {"cell": {"a": 3.007, "c": 36.798}, "sites": [["Ti", "3a", 0, 0, 0], ["Ti", "6c", 0, 0, 0.1998], ["Ti", "6c", 0, 0, 0.3994], ["C", "3b", 0, 0, 0.5], ["N", "6c", 0, 0, 0.0988], ["N", "6c", 0, 0, 0.3001]], "relaxed_in": "r²SCAN", "starting_structure": "a calculated one from the Materials Project"}, "values": {"electron_phonon_coupling_lambda": 0.65, "lambda_by_the_element_that_moves": {"Ti": 0.47, "C": 0.03, "N": 0.16}, "three_lowest_branches_share_of_lambda_percent": 29, "most_strongly_coupled_share_of_the_zone_that_gives_half_of_lambda_percent": 44, "superconducting_temperature_K": 8.1, "superconducting_temperature_at_other_mu_star_K": {"0.10": 11, "0.16": 5.5}, "superconducting_temperature_anisotropic_K": 8.4, "superconducting_temperature_by_mcmillans_formula_K": 9.0, "superconducting_temperature_by_allen_and_dynes_formula_K": 9.2, "superconducting_gap_meV": 1.3, "gap_spread_percent": 40, "london_penetration_depth_nm": 39, "coherence_length_nm": 65, "sommerfeld_coefficient_with_phonon_enhancement_mJ_per_K2_per_mol_of_formula_units": 15, "states_of_both_spins_at_fermi_level_per_eV_per_atom": 0.38, "plasma_energy_eV": 6.5, "root_mean_square_fermi_speed_1e6_m_per_s": 0.64, "coupling_weighted_logarithmic_mean_phonon_energy_meV": 36, "coupling_weighted_root_mean_square_phonon_energy_meV": 44, "lambda_times_mean_square_phonon_energy_meV2": 1300, "phonon_energy_below_which_half_of_lambda_lies_meV": 32, "highest_phonon_energy_meV": 87}, "ground_state": {"method": "r²SCAN", "program": "dft", "energy_above_hull_meV_per_atom": 11, "magnetic_order": "none"}, "notes_on_the_results": {"notes": ["The anisotropic transition temperature is from equations that let the gap vary over the Fermi surface, and follow the density of states away from the Fermi level. At a quarter of that temperature, the middle 90% of the states at the Fermi level have gaps of 1.00 to 1.51 meV, a spread of 40% of their mean.", "With an eighth of the points on the mesh for the Fermi surface, λ comes out 1% lower, and the transition 0.3 K lower. The full mesh's density of states is within 3% of the converged one. The phonons' own mesh wasn't refined. At q = (0, 0, 1.5) and q = (0.5, 0, 0.5) in the reciprocal axes of the cell that is given, where a distortion would double the primitive cell, the phonons are merely interpolated, so an instability there could be missed."]}, "run_times": {"this_property": ["r²SCAN single point, 2 runs (10 atoms): 3 s (121 k-points) and 9 s (1,024 k-points) on 4 vCPUs (Intel Xeon 6975P-C).", "r²SCAN relaxation (10 atoms, 400 k-points, 4 steps): 11 s on 4 vCPUs (Intel Xeon 6975P-C).", "r²SCAN DFPT electron–phonon coupling with its ground state, Boltzmann resistivity and Eliashberg equations (10 atoms, 432 k-points, 16-point q-mesh, 8,192-point fine k- and q-mesh): 36 min on 60 vCPUs (Intel Xeon).", "Together these used 36 vCPU-hours."]}}